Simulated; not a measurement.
{"formula": "C2H2N10Rb2", "space_group": "P2_1/c", "property": "refractive index and optical absorption", "method": {"name": "r²SCAN+rVV10 by independent particles, moved to HSE06's gap, without excitons, local fields, phonons or spin–orbit coupling", "program": "dft", "known_error": "In our tests on 54 crystals with direct gaps over 1.2 eV, it missed the refractive index measured below the gap by 3% on average, while Abbe numbers were about a quarter too high, and absorption near the edge was often only half the measured."}, "notes": ["Local fields, which are strong in a molecule or a molecular ion, would lower the index most along its bonds, and can halve the birefringence.", "Coordinates of k are in the reciprocal axes of the conventional cell.", "The remaining notes are on the crystal's structure and ground state.", "The gap in r²SCAN+rVV10 is typically 20 to 30% too narrow, by our tests."], "values": {"refractive_index_at_long_wavelengths": 1.71, "electronic_permittivity": 2.91, "refractive_index_at_589_nm": 1.73, "refractive_index_at_589_nm_by_polarisation": {"along c": 1.63, "perpendicular to the bc plane": 1.75, "along b": 1.8}, "birefringence_at_long_wavelengths": 0.166, "birefringence_at_589_nm": 0.177, "abbe_number": 42, "onset_of_direct_absorption_at_1_per_μm_eV": 5.67, "onset_above_band_gap_eV": 0.05, "onset_of_direct_absorption_at_10_per_μm_eV": 5.71, "direct_absorption_at_589_nm_per_μm": 0, "efficiency_of_an_ideal_solar_cell_0.5_μm_thick_by_direct_absorption_percent": 0.0}, "structure": {"cell": {"a": 6.319, "b": 20.601, "c": 7.341, "beta": 122.3}, "sites": [["Rb", "4e", 0.0879, 0.0737, 0.3314], ["Rb", "4e", 0.1943, 0.6318, 0.7864], ["C", "4e", 0.4017, 0.2189, 0.1784], ["C", "4e", 0.4719, 0.0729, 0.1253], ["N", "4e", 0.0529, 0.2452, 0.1337], ["N", "4e", 0.1748, 0.2015, 0.6492], ["N", "4e", 0.1924, 0.1933, 0.1521], ["N", "4e", 0.2678, 0.0393, 0.9847], ["N", "4e", 0.2826, 0.5149, 0.593], ["N", "4e", 0.3923, 0.5429, 0.1843], ["N", "4e", 0.3946, 0.6822, 0.287], ["N", "4e", 0.3977, 0.2164, 0.6765], ["N", "4e", 0.4572, 0.6292, 0.4313], ["N", "4e", 0.481, 0.5127, 0.7877], ["H", "4e", 0.2627, 0.7099, 0.2892], ["H", "4e", 0.4125, 0.1421, 0.9139]], "relaxed_in": "r²SCAN+rVV10", "starting_structure": "a measured one from the Crystallography Open Database"}, "ground_state": {"method": "r²SCAN+rVV10", "program": "dft", "energy_above_hull_meV_per_atom": 183, "magnetic_order": "none"}, "notes_on_the_results": {"notes": ["Every transition is moved up by 1.09 eV, which makes the least direct gap 5.67 eV, as in HSE06. The band gap in HSE06 is 5.63 eV, and without phonons nothing is absorbed between the two.", "The transition across r²SCAN+rVV10's least direct gap, at the zone-boundary point k = (0.5, 0, 0), is weak: its Kane energy 2|p|²/m is 0.08 eV, as a mean over polarisations. Several states lie at each end, and the Kane energy is summed over those at one end. The first transition at that point whose mean Kane energy is 1 eV or more lies 0.68 eV higher. But absorption is strong just above that gap, so the transition across the least direct gap doesn't describe the edge.", "Some polarisation reaches 1 per μm at 5.67 eV, and at 5.81 eV all of them do, a spread of 0.13 eV. The first polarisation lies along b and the last at 26° from c, 90° apart.", "Up to 13 eV, the mean ε₂, smoothed by 0.1 eV, has peaks of 1.7 at 6.2 eV, 3.6 at 7.6 eV and 2.9 at 8.8 eV.", "The onsets share the error of HSE06's gap. In our tests on crystals other than halides to which it gave 4 to 6 eV, HSE06 missed 14 measured band gaps by 0.4 eV on average, nearly always too narrow, and 28 edges of absorption by as much, either way."]}, "run_times": {"this_property": ["HSE06 single point with band energies (64 atoms, 9 k-points, bands at 9 k-points): 31 s on 32 vCPUs (AMD EPYC).", "r²SCAN+rVV10 single point with independent-particle optics (64 atoms, 24 k-points, 12-point k-mesh for the optics, 334 bands, k·p interpolation between the k-points): 51 s on 16 vCPUs (AMD EPYC).", "r²SCAN+rVV10 single point with independent-particle optics (64 atoms, 24 k-points, 1 k-point for the optics, 114 empty bands): 45 s on 16 vCPUs (AMD EPYC).", "Together these used 42 vCPU-minutes."]}}